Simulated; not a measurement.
{"formula": "MnSiON", "space_group": "Pca2_1", "property": "infrared spectrum", "method": {"name": "r²SCAN+U (U = 1.7 eV on Mn), from the harmonic vibrations at Γ and the Born charges, with those charges from Berry phases, and with the electronic permittivity in HSE06", "program": "dft", "known_error": "In our tests of r²SCAN on 200 measured infrared and Raman lines of 41 crystals, half of the frequencies were within 1.6% and nine in ten within 7%, soft ones worst, but no intensity was compared with a measurement; none of those tests was on a magnet or was in r²SCAN+U."}, "notes": ["By symmetry, the optical modes are 12A2, seen in Raman spectra alone; and 11A1 + 11B1 + 11B2, seen in both Raman and infrared spectra.", "Only a few kinds of bond are examined in naming a mode's motion, so it may also stretch others.", "The lines are at their harmonic, transverse frequencies. Stability away from Γ wasn't calculated. Intensities are areas, averaged over directions and for a mole of the formula as it's written. A relative one has the largest as 100, and is null where symmetry forbids the line. Brackets give the direction of the field that is absorbed. Only the main shares of the kinetic energy are given.", "HSE06, or a U, can also open a gap in a crystal that is really a metal, and an insulator's response then doesn't apply to it.", "The remaining notes are on the crystal's structure and ground state.", "r²SCAN can give a metal moments that are too large, or that the real one lacks, and can choose the wrong order."], "caution": "Some of these results are doubtful; see the notes after them.", "structure": {"cell": {"a": 6.37, "b": 6.754, "c": 4.165}, "sites": [["Mn", "4a", 0.109, 0.1138, 0], ["Si", "4a", 0.0922, 0.6476, 0.0721], ["O", "4a", 0.0731, 0.4306, 0.876], ["N", "4a", 0.0645, 0.1445, 0.4826]], "relaxed_in": "r²SCAN", "starting_structure": "a calculated one from the Open Quantum Materials Database"}, "values": {"infrared_active_lines": 33, "strongest_line_cm-1": 970, "its_intensity_km_per_mol": 875, "total_intensity_km_per_mol": 3886, "highest_polar_longitudinal_frequency_cm-1": 1068, "lines": [{"frequency_cm-1": 61, "symmetry": "A2", "relative_intensity": null, "raman_active": true, "kinetic_energy": "Si 47%, O 31%, Mn 17%"}, {"frequency_cm-1": 74, "symmetry": "B1 (∥ a)", "relative_intensity": 0, "raman_active": true, "kinetic_energy": "Mn 59%, Si 24%"}, {"frequency_cm-1": 103, "symmetry": "A1 (∥ c)", "relative_intensity": 1, "raman_active": true, "kinetic_energy": "Mn 92%"}, {"frequency_cm-1": 110, "symmetry": "B2 (∥ b)", "relative_intensity": 0, "raman_active": true, "kinetic_energy": "O 63%, Si 30%"}, {"frequency_cm-1": 113, "symmetry": "A2", "relative_intensity": null, "raman_active": true, "kinetic_energy": "Mn 85%"}, {"frequency_cm-1": 141, "symmetry": "A1 (∥ c)", "relative_intensity": 0, "raman_active": true, "kinetic_energy": "Mn 64%"}, {"frequency_cm-1": 144, "symmetry": "B2 (∥ b)", "relative_intensity": 2, "raman_active": true, "kinetic_energy": "Mn 90%"}, {"frequency_cm-1": 152, "symmetry": "B1 (∥ a)", "relative_intensity": 0, "raman_active": true, "kinetic_energy": "Mn 40%, O 38%"}, {"frequency_cm-1": 153, "symmetry": "A2", "relative_intensity": null, "raman_active": true, "kinetic_energy": "O 76%, Mn 20%"}, {"frequency_cm-1": 157, "symmetry": "B2 (∥ b)", "relative_intensity": 4, "raman_active": true, "kinetic_energy": "Mn 75%"}, {"frequency_cm-1": 173, "symmetry": "A1 (∥ c)", "relative_intensity": 4, "raman_active": true, "kinetic_energy": "O 47%, Mn 35%, Si 15%"}, {"frequency_cm-1": 177, "symmetry": "A2", "relative_intensity": null, "raman_active": true, "kinetic_energy": "Mn 58%, N 17%"}, {"frequency_cm-1": 178, "symmetry": "B1 (∥ a)", "relative_intensity": 0, "raman_active": true, "kinetic_energy": "Mn 53%, Si 21%, O 17%"}, {"frequency_cm-1": 182, "symmetry": "A1 (∥ c)", "relative_intensity": 0, "raman_active": true, "kinetic_energy": "O 64%, Si 19%, Mn 16%"}, {"frequency_cm-1": 209, "symmetry": "A2", "relative_intensity": null, "raman_active": true, "kinetic_energy": "Mn 69%, Si 18%"}, {"frequency_cm-1": 212, "symmetry": "B1 (∥ a)", "relative_intensity": 2, "raman_active": true, "kinetic_energy": "Mn 67%"}, {"frequency_cm-1": 280, "symmetry": "B2 (∥ b)", "relative_intensity": 13, "raman_active": true, "kinetic_energy": "Mn 64%, O 22%"}, {"frequency_cm-1": 288, "symmetry": "A1 (∥ c)", "relative_intensity": 8, "raman_active": true, "kinetic_energy": "N 38%, O 29%, Si 22%"}, {"frequency_cm-1": 317, "symmetry": "A2", "relative_intensity": null, "raman_active": true, "kinetic_energy": "Si 35%, O 30%, N 24%"}, {"frequency_cm-1": 320, "symmetry": "B2 (∥ b)", "relative_intensity": 0, "raman_active": true, "kinetic_energy": "Si 49%, N 36%"}, {"frequency_cm-1": 331, "symmetry": "A1 (∥ c)", "relative_intensity": 3, "raman_active": true, "kinetic_energy": "Si 63%, Mn 20%"}, {"frequency_cm-1": 339, "symmetry": "A2", "relative_intensity": null, "raman_active": true, "kinetic_energy": "Si 51%, Mn 33%"}, {"frequency_cm-1": 344, "symmetry": "B1 (∥ a)", "relative_intensity": 0, "raman_active": true, "kinetic_energy": "Si 47%, O 30%"}, {"frequency_cm-1": 396, "symmetry": "B2 (∥ b)", "relative_intensity": 8, "raman_active": true, "kinetic_energy": "N 42%, O 27%, Si 25%"}, {"frequency_cm-1": 400, "symmetry": "B1 (∥ a)", "relative_intensity": 15, "raman_active": true, "kinetic_energy": "N 38%, Si 29%, O 26%"}, {"frequency_cm-1": 415, "symmetry": "A1 (∥ c)", "relative_intensity": 39, "raman_active": true, "kinetic_energy": "N 50%, O 25%, Si 23%"}, {"frequency_cm-1": 437, "symmetry": "B1 (∥ a)", "relative_intensity": 14, "raman_active": true, "kinetic_energy": "N 48%, O 31%, Si 19%"}, {"frequency_cm-1": 443, "symmetry": "A2", "relative_intensity": null, "raman_active": true, "kinetic_energy": "N 62%, O 19%, Si 16%"}, {"frequency_cm-1": 456, "symmetry": "B2 (∥ b)", "relative_intensity": 0, "raman_active": true, "kinetic_energy": "N 41%, O 29%, Si 22%"}, {"frequency_cm-1": 468, "symmetry": "B1 (∥ a)", "relative_intensity": 24, "raman_active": true, "kinetic_energy": "N 84%"}, {"frequency_cm-1": 468, "symmetry": "A2", "relative_intensity": null, "raman_active": true, "kinetic_energy": "N 92%"}, {"frequency_cm-1": 477, "symmetry": "A1 (∥ c)", "relative_intensity": 1, "raman_active": true, "kinetic_energy": "N 77%"}, {"frequency_cm-1": 492, "symmetry": "B2 (∥ b)", "relative_intensity": 22, "raman_active": true, "kinetic_energy": "N 69%, Si 18%"}, {"frequency_cm-1": 535, "symmetry": "A2", "relative_intensity": null, "raman_active": true, "kinetic_energy": "Si 55%, O 24%, N 19%"}, {"frequency_cm-1": 542, "symmetry": "A1 (∥ c)", "relative_intensity": 3, "raman_active": true, "kinetic_energy": "Si 51%, N 27%, O 21%"}, {"frequency_cm-1": 660, "symmetry": "B1 (∥ a)", "relative_intensity": 1, "raman_active": true, "kinetic_energy": "Si 72%, O 28%", "motion": "stretches Si–O"}, {"frequency_cm-1": 664, "symmetry": "B2 (∥ b)", "relative_intensity": 4, "raman_active": true, "kinetic_energy": "Si 68%, O 28%", "motion": "stretches Si–O"}, {"frequency_cm-1": 881, "symmetry": "A1 (∥ c)", "relative_intensity": 84, "raman_active": true, "kinetic_energy": "O 73%, Si 24%", "motion": "stretches Si–O"}, {"frequency_cm-1": 881, "symmetry": "A2", "relative_intensity": null, "raman_active": true, "kinetic_energy": "O 72%, Si 25%", "motion": "stretches Si–O"}, {"frequency_cm-1": 883, "symmetry": "B1 (∥ a)", "relative_intensity": 25, "raman_active": true, "kinetic_energy": "O 60%, N 35%", "motion": "stretches Si–O"}, {"frequency_cm-1": 904, "symmetry": "B2 (∥ b)", "relative_intensity": 35, "raman_active": true, "kinetic_energy": "O 68%, N 25%", "motion": "stretches Si–O"}, {"frequency_cm-1": 952, "symmetry": "B1 (∥ a)", "relative_intensity": 25, "raman_active": true, "kinetic_energy": "N 38%, Si 37%, O 25%", "motion": "stretches Si–N and Si–O"}, {"frequency_cm-1": 964, "symmetry": "A2", "relative_intensity": null, "raman_active": true, "kinetic_energy": "N 62%, Si 35%", "motion": "stretches Si–N"}, {"frequency_cm-1": 970, "symmetry": "B2 (∥ b)", "relative_intensity": 100, "raman_active": true, "kinetic_energy": "N 49%, Si 36%", "motion": "stretches Si–N"}, {"frequency_cm-1": 974, "symmetry": "A1 (∥ c)", "relative_intensity": 3, "raman_active": true, "kinetic_energy": "N 62%, Si 35%", "motion": "stretches Si–N"}]}, "ground_state": {"method": "r²SCAN", "program": "dft", "energy_above_hull_meV_per_atom": 548, "magnetic_order": "antiferromagnetic"}, "notes_on_the_results": {"notes": ["For one entry of the Born tensor of the site O, r²SCAN+U, on its own structure, gives 0.18 e and HSE06 gives −2.06 e. So large a difference is rare in our runs, and either calculation's Born charges may be far off, as may any figure that rests on them.", "In r²SCAN the gap is under 0.3 eV, so the crystal was relaxed again in r²SCAN+U, with a U of 1.7 eV on Mn. These results are for that crystal, and the structure that is given is the one from which it began. The new cell is 20.5% larger, and its gap on the k-mesh is 1.09 eV. In our tests HSE06's electronic permittivity was 5% below the measured one in MnO, and 7 to 25% below PBEsol+U's in four oxides.", "The second strongest line, at 881 cm⁻¹, is 84% as strong as the strongest, so a small error could make them change places.", "The Born charges, as means over directions and each element's atoms, are 2.09 for Mn, 2.73 for Si, −2.39 for O and −2.42 for N. A line's dipole needn't follow from the mean Born charges, since their principal values run from 1.58 to 2.50 for Mn, from 1.82 to 3.64 for Si, from −4.45 to −1.01 for O and from −3.34 to −1.76 for N.", "In r²SCAN+U the crystal relaxed again to a c axis 18% longer than the given structure's. So the given structure's own values may differ.", "The crystal has no gap in r²SCAN, and a separate run found one of 0.24 eV in HSE06.", "The remaining notes are on the crystal's structure and ground state.", "Started from a learned potential's guess instead, DFT relaxes the crystal into another form, with space group Pca2_1 and 13.12 Å³ per atom, which is 50 meV per atom lower, and which the energy above the hull doesn't count.", "The ground state's bands, in r²SCAN, touch or overlap only slightly, and that functional can close a real gap."]}, "run_times": {"this_property": ["r²SCAN+U single point, 2 runs (32 atoms, 24 k-points, spin-polarised): 24 s each on 4 vCPUs (AMD EPYC).", "r²SCAN+U single point (32 atoms, 108 k-points, spin-polarised): 27 s on 16 vCPUs (AMD EPYC).", "r²SCAN+U search for the lowest filling of the orbitals (32 atoms, 8 k-points, spin-polarised, light settings): 16 s on 4 vCPUs (AMD EPYC).", "r²SCAN+U relaxation, 2 runs (32 atoms, spin-polarised): 15 s (40 k-points, 2 steps) and 82 s (60 k-points, 18 steps) on 16 vCPUs (AMD EPYC).", "r²SCAN+U single point with band energies, 3 runs (32 atoms, 108 k-points, spin-polarised): from 27 s (bands at 8 k-points) to 63 s (bands at 62 k-points) on 16 vCPUs (AMD EPYC), summing to 2.1 min.", "r²SCAN+U finite-difference Γ-point phonons with their ground state (32 atoms, 60 k-points, spin-polarised): 9.0 min on 16 vCPUs (AMD EPYC).", "r²SCAN+U single point with Berry-phase polarisation, 25 runs (32 atoms, 120 k-points, spin-polarised): 18 to 86 s each on 16 vCPUs (AMD EPYC), summing to 30 min.", "HSE06 single point (32 atoms, 24 k-points, spin-polarised): 79 s on 16 vCPUs (AMD EPYC).", "HSE06 DFPT permittivity and Born charges with their ground state (32 atoms, 24 k-points, further k-points of its own for the field's response, spin-polarised): 8.3 min on 32 vCPUs (AMD EPYC).", "Together these used 17 vCPU-hours."]}}